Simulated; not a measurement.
{"formula": "Cs2Tb2NpSe6", "space_group": "C2/m", "property": "magnetic ground state among collinear orders", "method": {"name": "r²SCAN+rVV10", "program": "Our DFT code, and our DFT code for spin–orbit coupling", "known_error": "On compounds of Ce, Yb and the actinides in our tests, it told rightly whether a magnet has a net moment or is an antiferromagnet in 29 of 41, and gave moments to 30 of 43 that have no magnetic order."}, "notes": ["The moments are spins alone, and a site's is that within a sphere whose radius is about 0.4 of its atom's shortest bond.", "A label such as Se1 counts that element's sites, in the structure's order.", "The values with spin–orbit coupling rest on a further run, with no atom moved and the spins started along c. All the others leave it out. A small change in an actinide's spin doesn't show that the coupling matters little.", "Tb is calculated as trivalent, with its 4f electrons held in the core, so their moment and levels are left out. Its PAW file is pslibrary's, regenerated with an added f projector that was set by agreement with VASP.", "A partly filled 5f shell has several states in r²SCAN, and a calculation can end in one that is up to 0.1 eV per atom above the lowest, with another gap and another ranking of the magnetic orders.", "The moments on neptunium are the spins alone, without the orbital moment, which opposes the spin and is usually as large or larger. The real moments on neptunium, and their order, may be quite different, or they may vanish.", "r²SCAN puts the filled 5f levels of neptunium too high and the empty ones too low, so the real gap may be much wider than r²SCAN's.", "With spin–orbit coupling a gap in r²SCAN+rVV10 is usually too narrow, so it needn't be nearer the real one than the gap without.", "The nearest spins form triangles, whose three spins can't all be opposed. So a non-collinear order, which this search leaves out, may be lower."], "caution": "Some of these results are doubtful; see the notes after them.", "values": {"magnetic_order_without_4f_moments": "antiferromagnetic", "kind_of_order_is_decided_in_this_method": true, "net_moment_without_4f_moments_μB_per_formula_unit": 0.0, "site_moments_without_4f_moments_μB": {"Np": [3.05, -3.05], "Se1": [0.03, -0.03], "Se2": [0.03, -0.03]}, "with_spin_orbit": {"sizes_of_spin_moments_without_4f_moments_μB": {"Np": 2.88}}, "without_it_on_the_same_k_points": {"sizes_of_spin_moments_without_4f_moments_μB": {"Np": 3.04}}, "list_of_orders": [{"order": "the ground state's order (spins opposed in 2/3 of the Np–Np pairs at 7.20 Å and none at 8.83 Å)", "energy_meV_per_magnetic_atom": -1.6}, {"order": "spins opposed in 2/3 of the Np–Np pairs at 7.20 Å and all at 8.83 Å", "energy_meV_per_magnetic_atom": -1.3}, {"order": "spins opposed in none of the Np–Np pairs at 7.20 Å and all at 8.83 Å", "energy_meV_per_magnetic_atom": -0.1}, {"order": "parallel spins", "energy_meV_per_magnetic_atom": 0}]}, "structure": {"cell": {"a": 7.203, "b": 12.476, "c": 8.826, "beta": 106.13}, "sites": [["Cs", "4g", 0, 0.1687, 0], ["Tb", "4h", 0, 0.3333, 0.5], ["Np", "2c", 0, 0, 0.5], ["Se", "4i", 0.2664, 0, 0.3161], ["Se", "8j", 0.2272, 0.164, 0.6843]], "relaxed_in": "r²SCAN+rVV10", "starting_structure": "a calculated one from the Alexandria database"}, "ground_state": {"method": "r²SCAN+rVV10", "program": "Our DFT code, and our DFT code for spin–orbit coupling", "energy_above_hull_meV_per_atom": 1}, "notes_on_the_results": {"notes": ["By their coarse meshes of k-points, the list's energies can be several meV off.", "Spins are opposed in 2/3 of the Np–Np pairs at 7.20 Å and in none at 8.83 Å. The spins form alternating (010) layers, 6.2 Å apart. With its spins parallel, the net moment is 3.00 μB per formula unit, which counts the spin outside the spheres too. The spins lie 7.2 Å or more apart and hardly couple, so they would be paramagnetic at all but the lowest temperatures.", "This is the lowest state found from six collinear starts. The list's distances and energies, per Np, are from rougher runs with fewer k-points, on the structure relaxed from parallel spins. With the full k-points, and relaxed only where that promised a gain, this state lies 0.9 meV per Np below parallel spins. Relaxing this order promised next to no gain, so its structure is the one to which the parallel start relaxed.", "The earlier builds can't add it with PAW files that hold 4f electrons in the core. The runs started from the ground state's moments, but not from its filling of the f orbitals, and may have ended in another. The two runs' gaps are 1.33 eV with the coupling and 1.51 eV without it, and the gap that is given adds that change to the ground state's own. The run with the coupling was started afresh, and also from the state without it. The starts ended within 0.1 meV per atom of each other, and the first is given."]}}